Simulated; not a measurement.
{"formula": "Ba12RhPd6", "space_group": "R-3", "property": "relaxed structure and formation energy", "method": {"name": "r²SCAN", "program": "dft", "known_error": "On alloys and other crystals with few anions or none in our tests, it missed measured formation enthalpies by 0.05 eV per atom and volumes by 1.5% on average. Its competing phases and elements may have used any of our builds. Put on one zero, their energies agreed within 0.13 meV per atom in nine of ten, but about one magnetic run in fifty ended in another state."}, "notes": ["A learned potential took the relaxation's first steps, and DFT finished it. No distortion of lower symmetry was looked for, except any that an order of spins or orbitals brings, so the crystal may be unstable against one.", "The hull is built from a list of measured and predicted phases of these elements, in the same method. Most of those were relaxed by a learned potential and then loosely by DFT, which in a few left the potential's cell as it was.", "In our tests the cohesive energies of 22 transition metals missed by 0.4 eV per atom on average, and a compound carries its elements' errors in proportion.", "The states at the Fermi level are averaged over about 0.1 eV.", "A label such as Ba1 counts that element's sites, in the structure's order.", "The formation energy is relative to bcc Ba, fcc Rh and fcc Pd (ferromagnetic in r²SCAN, unlike the real metal; the moments lower that metal by about 10 meV per Pd atom).", "Our list of phases has no other structure of this formula, so none was compared."], "values": {"formation_energy_eV_per_atom": -0.408, "energy_above_hull_meV_per_atom": 40, "cohesive_energy_eV_per_atom": 3.28, "band_gap_eV": 0.0, "states_at_fermi_level_per_eV_per_atom": 0.7, "unenhanced_sommerfeld_coefficient_mJ_per_K2_per_mol_of_atoms": 1.65, "density_g_per_cm3": 5.22, "volume_Å3_per_atom": 40.03, "magnetic_order": "none", "dimensions_of_bonding": 3, "is_polar": false, "nearest_neighbours_Å": {"Ba–Rh": 3.01, "Ba–Pd": 3.1}, "neighbours": {"Ba1": "4 Pd at 3.10 to 3.41 Å", "Ba2": "1 Rh at 3.01 Å and 3 Pd (2 at 3.25 and 1 at 3.76 Å)", "Rh": "6 Ba at 3.01 Å [octahedron, angles 85 to 95°]", "Pd": "7 Ba at 3.10 to 3.76 Å"}, "shortest_distances_of_other_pairs_Å": {"Ba–Ba": 3.96}, "lowest_mixture_of_other_formulas": [{"formula": "Ba2Pd", "space_group": "R3m", "share_of_atoms": 0.474, "formation_energy_eV_per_atom": -0.452, "structure_is_from": "OQMD"}, {"formula": "BaPd", "space_group": "P6_3/mmc", "share_of_atoms": 0.316, "formation_energy_eV_per_atom": -0.589, "structure_is_from": "the Materials Project"}, {"formula": "Ba3Rh", "space_group": "C2/m", "share_of_atoms": 0.21, "formation_energy_eV_per_atom": -0.224, "structure_is_by_analogy": true}], "energy_above_that_mixture_meV_per_atom": 40}, "structure": {"cell": {"a": 14.086, "c": 13.28}, "sites": [["Ba", "18f", 0.0231, 0.2157, 0.3937], ["Ba", "18f", 0.0367, 0.1978, 0.8816], ["Rh", "3a", 0, 0, 0], ["Pd", "18f", 0.0439, 0.264, 0.6463]], "relaxed_in": "r²SCAN", "before_relaxation": {"source": "a calculated one from the Alexandria database", "space_group": "R-3", "cell": {"a": 14.245, "c": 13.388}, "sites": [["Ba", "18f", 0.0238, 0.2148, 0.3928], ["Ba", "18f", 0.0369, 0.1976, 0.8804], ["Rh", "3a", 0, 0, 0], ["Pd", "18f", 0.0431, 0.2642, 0.6444]]}}, "notes_on_the_results": {"notes": ["No lower state came from starting with parallel or opposed spins."]}, "run_times": {"relaxation_and_ground_state": ["The learned potential PET-MAD, first guess at the structure, which DFT may not use (19 atoms): 13 s on 4 vCPUs (AMD EPYC).", "r²SCAN single point, 10 runs: from 12 s (19 atoms, 54 k-points, light settings) to 8.7 min (19 atoms, 54 k-points, spin-polarised, light settings) on 16 vCPUs (Intel Xeon), summing to 13 min.", "r²SCAN relaxation, 2 runs (19 atoms): 26 s (128 k-points, 2 steps) and 31 s (4×4×4 k-mesh, 5 steps) on 16 vCPUs (Intel Xeon).", "r²SCAN single point with band energies (19 atoms, 81 k-points, bands at 84 k-points): 26 s on 16 vCPUs (AMD EPYC).", "Together these used 3.8 vCPU-hours."]}}